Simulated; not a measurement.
{"formula": "Th2Fe7", "space_group": "R-3m", "property": "electric field gradients and quadrupole couplings", "method": {"name": "r²SCAN", "program": "dft", "known_error": "In our tests on 74 crystals, none a known magnet or with a U, 83 quadrupole couplings lay typically 10% from the measured ones, but small ones can be far off, and in four salts with nearly degenerate d orbitals Fe's Mössbauer splittings were mostly 1.6 to 3 times too large."}, "notes": ["The gradients are for atoms at rest. Vzz is the tensor's principal value of largest size. A coupling is the size of eQVzz/h, for the isotope's tabulated quadrupole moment Q (Stone, IAEA, INDC(NDS)-0833, 2021). A site's number counts its element's sites in the structure's order.", "Spin–orbit coupling is left out, which can move the gradients at and beside Th. In our tests it moved some heavy elements' by next to nothing, and Bi's in Bi₂Se₃ by over half.", "We haven't compared a gradient at Th1 and Th2 with measurement, so the known error doesn't cover it.", "The gradients are those of the magnetic state, whose order, uneven filling of the orbitals or slight distortion can give a site a gradient or an asymmetry that the structure's symmetry forbids. Where it makes a site's atoms differ, the largest is given. An NQR line leaves out the hyperfine field of that order, which would split it.", "The remaining notes are on the crystal's structure and ground state.", "r²SCAN puts the magnetic metals Cr, Fe and Co too low in energy beside many of their compounds, so one that has been made can seem unstable, most of all where that element is among its competing phases.", "r²SCAN can give a metal moments that are too large, or that the real one lacks, and can choose the wrong order."], "caution": "Some of these results are doubtful; see the notes after them.", "values": {"sites": {"Th1": {"Vzz_1e21_V_per_m2": -24.8, "asymmetry": 0.0, "Vzz_axis": "along c", "isotope": "229Th", "quadrupole_coupling_size_MHz": 1864, "highest_NQR_line_MHz": 559}, "Th2": {"Vzz_1e21_V_per_m2": 17.2, "asymmetry": 0.0, "Vzz_axis": "along c", "isotope": "229Th", "quadrupole_coupling_size_MHz": 1293, "highest_NQR_line_MHz": 388}, "Fe1": {"Vzz_1e21_V_per_m2": -6.16, "asymmetry": 0.0}, "Fe2": {"Vzz_1e21_V_per_m2": -8.99, "asymmetry": 0.0}, "Fe3": {"Vzz_1e21_V_per_m2": -8.75, "asymmetry": 0.0}, "Fe4": {"Vzz_1e21_V_per_m2": 5.81, "asymmetry": 0.86}, "Fe5": {"Vzz_1e21_V_per_m2": -5.27, "asymmetry": 0.81}}}, "structure": {"cell": {"a": 5.172, "c": 37.274}, "sites": [["Th", "6c", 0, 0, 0.3514], ["Th", "6c", 0, 0, 0.4494], ["Fe", "3a", 0, 0, 0], ["Fe", "6c", 0, 0, 0.1122], ["Fe", "6c", 0, 0, 0.2218], ["Fe", "9d", 0.5, 0, 0.5], ["Fe", "18h", 0.1684, 0.8316, 0.7243]], "relaxed_in": "r²SCAN", "starting_structure": "a calculated one from the Materials Project"}, "ground_state": {"method": "r²SCAN", "program": "dft", "energy_above_hull_meV_per_atom": 35, "magnetic_order": "ferromagnetic"}, "notes_on_the_results": {"notes": ["At Fe1, Fe2, Fe3, Fe4 and Fe5, a coarser mesh of k-points may change the gradient by up to a quarter, or by 0.04 × 10²¹ V/m² where it is small.", "Where the asymmetry is near 1, Vzz's sign and axis say little."]}, "run_times": {"this_property": ["r²SCAN single point with electric field gradients, 2 runs (18 atoms, spin-polarised): 67 s (392 k-points) and 2.6 min (784 k-points) on 16 vCPUs (Intel Xeon)."]}}